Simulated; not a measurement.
{"formula": "MgTiNi2Sn2", "space_group": "R3m", "property": "optical response and colour of a metal", "method": {"name": "r²SCAN", "program": "dft", "known_error": "In our tests on 21 metals, its reflectance near 633 nm missed the measured one by 4 percentage points in the median, but by 19 to 28 in copper, TiN and AuAl₂, and in an earlier test by 38 in VN."}, "notes": ["The spectrum is that of independent particles, without local fields or spin–orbit coupling. The free electrons' damping isn't calculated, but taken as 0.1 eV. The transitions between bands are smeared by 0.1 eV, and their lifetimes, which would smooth peaks and dips, are left out.", "A reflectance is a flat surface's at normal incidence, and the colour is that of its mirror reflection in daylight. They and ε are means over polarisations. The film is free-standing and has that mean ε, and the sunlight is AM1.5G. The sphere is far smaller than the wavelength, and a value for a range is a mean over photon energy.", "The lowest plasmon is taken as the first energy at which ε₁ rises through zero with an ε₂ under 2, or under 5 if that zero is sharp. The strongest peak of energy loss can lie far higher. Over 8 eV ε₁ often grazes zero, so the plasmon can be many eV wide, and another zero could have counted. Its energy hasn't been tested against measurement."], "structure": {"cell": {"a": 4.217, "c": 20.999}, "sites": [["Mg", "3a", 0, 0, 0], ["Ti", "3a", 0, 0, 0.4949], ["Ni", "3a", 0, 0, 0.1258], ["Ni", "3a", 0, 0, 0.6174], ["Sn", "3a", 0, 0, 0.2458], ["Sn", "3a", 0, 0, 0.7475]], "relaxed_in": "r²SCAN", "starting_structure": "a calculated one, made by putting other elements into a structure from the Materials Project or the Crystallography Open Database and relaxing it with the learned potential PET-OMat"}, "values": {"unscreened_plasma_energy_of_free_electrons_eV": 3.49, "least_unscreened_plasma_energy_over_polarisations_eV": 2.73, "polarisation_of_plasmon_and_onset": "across c", "lowest_plasmon_eV": 14.85, "interband_onset_eV": null, "reflectance_percent": {"450 nm": 51, "550 nm": 50, "633 nm": 49, "650 nm": 48}, "permittivity_at_633_nm": {"ε1": 10, "ε2": 20}, "interband_ε2": {"0.5 eV": 47, "0.75 eV": 33, "1 eV": 19, "1.25 eV": 11, "1.5 eV": 13, "2 eV": 21, "3 eV": 19, "5 eV": 9.6}, "colour_CIELAB": {"L*": 76, "a*": 1, "b*": -2, "C*": 2}, "sunlight_absorbed_by_an_opaque_piece_percent": 49, "daylight_through_a_10_nm_film_percent": 22, "width_of_hyperbolic_range_eV": 0.0, "absorption_of_a_small_sphere_in_water_um2_per_um3": {"400 to 700 nm": 11, "700 to 1350 nm": 6.7}, "mean_interband_ε2_from_800_to_2500_nm": 23}, "ground_state": {"method": "r²SCAN", "program": "dft", "energy_above_hull_meV_per_atom": 64, "magnetic_order": "none"}, "notes_on_the_results": {"notes": ["The free electrons' plasma energy is 3.49 eV (3.8 across c and 2.7 along c). The plasmon is given for light polarised across c, where the crystal conducts best. That polarisation's ε₁ first rises through zero at 1.21 eV, but with an ε₂ of 13 that is too damped to count as a plasmon. The lowest zero that is sharp, or has little loss, is the plasmon at 14.85 eV.", "Up to 8 eV, the mean ε₂ of the transitions between bands has local peaks of 21 at 2.1 eV and 13 at 4.6 eV. For light polarised across c, the ε₂ of the transitions between bands is already over 1 at 0.3 eV, the lowest energy that is looked at, so no onset is given. A clear window, in which it stays under 1 just above the plasmon, is looked for only where the plasmon lies under 5 eV.", "Between 0.5 and 5 eV, a small sphere of it in water absorbs with its most prominent peak at 1.20 eV, where its cross-section for each volume is 9.3 μm² per μm³ and ε is −0.44 + 13i for the polarisation that absorbs most. By 5 eV that cross-section has risen further, to 55. The sphere's plasmon needs ε₁ near −3.5 and a small ε₂.", "From 3.75 eV to 4.58 eV, ε₁ is negative for one polarisation and positive for another, and that is the widest of several such stretches. But to count as hyperbolic it has to be larger in size than ε₂ in both, and no such range is 0.05 eV wide. Within that stretch it comes nearest at 4.14 eV, where ε is −1.7 + 9.3i across c and 1.8 + 9.9i along c."]}, "run_times": {"this_property": ["r²SCAN single point with independent-particle optics (6 atoms, 500 k-points, 92 bands, k·p interpolation between the k-points): 73 s on 4 vCPUs (AMD EPYC)."]}}